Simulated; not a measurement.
{"formula": "LaCo2SbAs", "space_group": "P4/nmm", "property": "electric field gradients and quadrupole couplings", "method": {"name": "r²SCAN", "program": "dft", "known_error": "In our tests on 74 crystals, none a known magnet or with a U, 83 quadrupole couplings lay typically 10% from the measured ones, but small ones can be far off, and in four salts with nearly degenerate d orbitals Fe's Mössbauer splittings were mostly 1.6 to 3 times too large."}, "notes": ["The gradients are for atoms at rest. Vzz is the tensor's principal value of largest size. A coupling is the size of eQVzz/h, for the isotope's tabulated quadrupole moment Q (Stone, IAEA, INDC(NDS)-0833, 2021). A site's number counts its element's sites in the structure's order.", "Spin–orbit coupling is left out, which can move the gradients at and beside Sb. In our tests it moved some heavy elements' by next to nothing, and Bi's in Bi₂Se₃ by over half.", "At La, Co1, Co2 and Sb, a coarser mesh of k-points may change the gradient by up to a quarter, or by 0.04 × 10²¹ V/m² where it is small.", "The gradients are those of the magnetic state, whose order, uneven filling of the orbitals or slight distortion can give a site a gradient or an asymmetry that the structure's symmetry forbids. Where it makes a site's atoms differ, the largest is given. An NQR line leaves out the hyperfine field of that order, which would split it.", "The remaining notes are on the crystal's structure and ground state.", "r²SCAN puts the magnetic metals Cr, Fe and Co too low in energy beside many of their compounds, so one that has been made can seem unstable, most of all where that element is among its competing phases.", "r²SCAN can give a metal moments that are too large, or that the real one lacks, and can choose the wrong order."], "caution": "The crystal's structure or ground state is in some doubt; see the notes after the results.", "structure": {"origin_choice": 2, "cell": {"a": 4.349, "c": 9.833}, "sites": [["La", "2c", 0.25, 0.25, 0.2677], ["Co", "2a", 0.75, 0.25, 0], ["Co", "2c", 0.25, 0.25, 0.5971], ["Sb", "2c", 0.25, 0.25, 0.8593], ["As", "2b", 0.75, 0.25, 0.5]], "relaxed_in": "r²SCAN", "starting_structure": "a calculated one from the Open Quantum Materials Database"}, "values": {"sites": {"La": {"Vzz_1e21_V_per_m2": -2.49, "asymmetry": 0.78, "isotope": "139La", "quadrupole_coupling_size_MHz": 12.4, "highest_NQR_line_MHz": 2.48}, "Co1": {"Vzz_1e21_V_per_m2": 4.97, "asymmetry": 0.28, "isotope": "59Co", "quadrupole_coupling_size_MHz": 50.5, "highest_NQR_line_MHz": 10.7}, "Co2": {"Vzz_1e21_V_per_m2": -4.82, "asymmetry": 0.04, "isotope": "59Co", "quadrupole_coupling_size_MHz": 49.0, "highest_NQR_line_MHz": 10.5}, "Sb": {"Vzz_1e21_V_per_m2": 2.25, "asymmetry": 0.38, "isotope": "121Sb", "quadrupole_coupling_size_MHz": 29.6, "highest_NQR_line_MHz": 8.63}, "As": {"Vzz_1e21_V_per_m2": -7.31, "asymmetry": 0.39, "Vzz_axis": "along c", "isotope": "75As", "quadrupole_coupling_size_MHz": 55.0, "highest_NQR_line_MHz": 28.2}}}, "ground_state": {"method": "r²SCAN", "program": "dft", "energy_above_hull_meV_per_atom": 137, "magnetic_order": "ferromagnetic", "kind_of_order_is_decided_in_this_method": false}, "notes_on_the_results": {"notes": ["By Löwdin's projections, As's p orbital along the axis of Vzz holds 1.32 electrons, and the two across it 1.17 each on average. These counts move charge from anions to cations, so they compare only between sites with like neighbours, and to about 0.03 electron. In our tests an imbalance of under 0.2 electron followed the gradient poorly.", "The remaining notes are on the crystal's structure and ground state.", "The magnetic order is undecided, since the lowest states are too close to rank with confidence.", "A distortion to a lower symmetry strains the crystal by up to 1.1%, which is averaged out in the structure that is given."]}, "run_times": {"this_property": ["r²SCAN single point with electric field gradients, 2 runs (20 atoms, spin-polarised): 92 s (240 k-points) and 2.5 min (480 k-points) on 16 vCPUs (AMD EPYC).", "r²SCAN single point (20 atoms, 243 k-points, spin-polarised): 2.0 min on 16 vCPUs (AMD EPYC).", "Together these used 96 vCPU-minutes."]}}